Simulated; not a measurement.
{"formula": "Fe7Zn", "space_group": "I4/mmm", "property": "magnetocrystalline anisotropy and orbital moments", "method": {"name": "r²SCAN with spin–orbit coupling, in the projected form, by second variation, summed by tetrahedra, without the spins' canting", "program": "dft", "known_error": "On 20 ferromagnetic metals in our tests, given their measured structures and orders, it had the measured easy direction for 16 and the anisotropy constant within a factor of two for 10, but another order can reverse its sign. r²SCAN has no unique form for spins that can tilt. On 60 random magnets with small cells, in the DFT code but with smearing, older PAW data and coarser k-meshes, the spin–orbit part in its multicollinear form, which we trust less, differed from the projected form's by a median of 21%, and had the other sign for 6."}, "notes": ["Spin–orbit coupling is added to the collinear state by second variation. In r²SCAN the spin moments within atomic spheres are Fe1 2.62, Fe2 2.79, Fe3 2.79, Zn −0.09 μB.", "The anisotropy field is 2K/M, the magnetic hardness is √(K/μ₀M²), and the bound on the energy product is for a coercivity as large as that field.", "The anisotropy is for 0 K, and includes the dipolar energy. We haven't tested the orbital moments against measurements.", "An element's sites are numbered as they come in the structure.", "The remaining notes are on the crystal's structure and ground state.", "r²SCAN puts the magnetic metals Cr, Fe and Co too low in energy beside many of their compounds, so one that has been made can seem unstable, most of all where that element is among its competing phases.", "r²SCAN can give a metal moments that are too large, or that the real one lacks, and can choose the wrong order."], "structure": {"cell": {"a": 4.057, "c": 11.558}, "sites": [["Fe", "2a", 0, 0, 0], ["Fe", "4e", 0, 0, 0.2491], ["Fe", "8g", 0, 0.5, 0.1269], ["Zn", "2b", 0, 0, 0.5]], "relaxed_in": "r²SCAN", "starting_structure": "a calculated one from the Alexandria database"}, "values": {"anisotropy_constant_MJ_per_m3": 0.12, "anisotropy_energy_meV_per_magnetic_atom": 0.011, "easy_axis": "c", "direction_is_clear_of_the_k_point_error": true, "anisotropy_field_T": 0.14, "magnetic_hardness_parameter": 0.18, "bound_on_the_energy_product_kJ_per_m3": 234, "spin_magnetisation_T": 2.24, "orbital_moments_μB": {"spins along c": {"Fe1": 0.044, "Fe2": 0.047, "Fe3": 0.049, "Zn": -0.002}, "spins along a": {"Fe1": 0.048, "Fe2": 0.046, "Fe3": 0.047, "Zn": -0.002}}}, "ground_state": {"method": "r²SCAN", "program": "dft", "energy_above_hull_meV_per_atom": 18, "magnetic_order": "ferromagnetic"}, "notes_on_the_results": {"notes": ["The easy axis is c. Spins at right angles to it, along a, cost 0.0106 meV per magnetic atom more, so K = 0.125 MJ/m³, to within about 0.048 from the k-points and how they are summed.", "In meV per magnetic atom, the energy along a less that along c is made of +0.0166 from spin–orbit coupling in second variation with smearing, −0.0022 from removing the smearing and −0.0038 from the dipolar fields between the atoms (without a sample's shape). Half the change in each element's spin–orbit energy is Fe +0.0171, Zn −0.0010. That splits what two elements cause together equally between them, and would add up to the first part if second order were exact.", "Orbital moments are means over a site's atoms, projected on orthogonalised (Löwdin) atomic orbitals, in second variation, and positive where parallel to the atom's spin.", "The dipolar part is summed over the spin density of the run without spin–orbit coupling. It leaves out each atom's field on itself, taking an atom to be all the points that lie nearest to it.", "In its projected form, r²SCAN sees the spin density only along the direction that is being tested, so a tilt of the spins away from that direction has no exchange field. Symmetry lets the spins cant when they lie along some of these directions. The projected form leaves out the energy of that canting, which can exceed the whole anisotropy, and reverse its sign.", "The finest k-mesh has 4,096 points. The directions' energies are summed on it by tetrahedra, which have no smearing but converge more slowly with the k-mesh. The density, the spin and orbital moments and the elements' shares have a Gaussian smearing of 0.1 eV. The PAW data and the cutoff, of 561 eV, are the defaults of the DFT code."]}, "run_times": {"this_property": ["r²SCAN single point (8 atoms, 512 k-points, spin-polarised): 36 s on 4 vCPUs (Intel Xeon).", "NumPy and SciPy, dipolar sum over the spin density: 6 s on 4 vCPUs (Intel Xeon).", "r²SCAN single point with force-theorem magnetic anisotropy, continued from the converged state, 2 runs (8 atoms, 512 k-points, spin-polarised): 2.1 min and 6.7 min (4,096-point k-mesh for the non-self-consistent bands) on 4 vCPUs (Intel Xeon).", "Together these used 38 vCPU-minutes."]}}